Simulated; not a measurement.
{"formula": "PbDyAgCl6", "space_group": "P-31c", "property": "effective masses", "method": {"name": "r²SCAN+rVV10 without spin–orbit coupling or phonons, as the bare bands' conductivity masses, averaged over each edge's carriers at 300 K", "program": "Our DFT code and BoltzTraP2 26.3.1", "known_error": "Without spin–orbit coupling, masses in compounds of Tl, Pb, Bi, Po or At can be far off, and in our tests on two lead chalcogenides were about four times the measured ones or more."}, "notes": ["A carrier's mass is the harmonic mean over directions.", "The distance to the next band is the least at one k-point, among the states within 0.1 eV of the edge.", "Spin–orbit coupling on its heavy atoms can change the masses markedly.", "Real 4f levels, which are left out, can lie within the gap, and then take the place of a band edge.", "Coordinates of k are in the reciprocal axes of the conventional cell.", "The remaining notes are on the crystal's structure and ground state.", "Dy is calculated as trivalent, with its 4f electrons held in the core, so their moment and levels are left out. Its PAW file is pslibrary's, regenerated with an added f projector that was set by agreement with VASP.", "r²SCAN+rVV10 puts Cu's and Ag's filled d levels too high, so such a compound's gap is typically 1 to 2 eV too narrow, and can close.", "With spin–orbit coupling a gap in r²SCAN+rVV10 is usually too narrow, so it needn't be nearer the real one than the gap without.", "The ground state's values with spin–orbit coupling are our DFT code's without it, plus the changes that VASP finds in r²SCAN, since our DFT code can't add it with our PAW files that hold 4f electrons in the core."], "caution": "The crystal's structure or ground state is in some doubt; see the notes after the results.", "values": {"electron_mass_mₑ": 0.96, "electron_masses_by_direction_mₑ": {"in the ab plane": 1.1, "along c": 0.74}, "electron_density_of_states_mass_mₑ": 2.0, "effective_density_of_conduction_states_at_300_K_per_cm3": 7e+19, "conduction_bottom_at": "M", "distance_to_the_next_conduction_band_eV": 0.1, "hole_mass_mₑ": 2.1, "hole_masses_by_direction_mₑ": {"in the ab plane": 2.0, "along c": 2.3}, "hole_density_of_states_mass_mₑ": 2.9, "effective_density_of_valence_states_at_300_K_per_cm3": 1.3e+20, "valence_top_at": "near k = (0.33, 0.33, 0.44)", "distance_to_the_next_valence_band_eV": 0.05}, "structure": {"cell": {"a": 6.807, "c": 12.516}, "sites": [["Ag", "2c", "1/3", "2/3", 0.25], ["Pb", "2b", 0, 0, 0], ["Dy", "2d", "2/3", "1/3", 0.25], ["Cl", "12i", 0.0102, 0.357, 0.6284]], "relaxed_in": "r²SCAN+rVV10", "starting_structure": "a calculated one from the Alexandria database"}, "ground_state": {"method": "r²SCAN+rVV10", "program": "our DFT code", "energy_above_hull_meV_per_atom": 39, "magnetic_order_without_4f_moments": "none"}, "notes_on_the_results": {"notes": ["The remaining notes are on the crystal's structure and ground state.", "The ground state's band edges weren't searched for again with spin–orbit coupling, so its gap with that may be too wide."]}, "run_times": {"this_property": ["Our DFT code, r²SCAN+rVV10 single point with band energies, 5 runs (18 atoms, 32 k-points): from 9 s (bands at 24 k-points) to 3.3 min (bands at 320 k-points) on 16 vCPUs (Intel Xeon), summing to 5.1 min.", "Our DFT code, r²SCAN+rVV10 single point with band energies (18 atoms, 32 k-points, bands at 1 k-point): 28 s on 4 vCPUs (Intel Xeon).", "BoltzTraP2, band interpolation and Boltzmann transport (18 atoms, 8 bands, 342 irreducible k-points): 4 s on 4 vCPUs (AMD EPYC).", "Together these used 83 vCPU-minutes."]}}